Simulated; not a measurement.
{"formula": "Ba4TiAs4", "space_group": "P-43n", "property": "surface energy and band edges", "of": {"face": "(2 1 0)", "terminations": ["As (out of Ba5As2), with Ba at 1.02 Å, As at 1.28 Å, Ba2As (out of Ba5As) at 1.62 Å, Ti at 1.91 Å, 4 Ba (out of Ba5As) at 2.29 Å and As at 2.55 Å beneath it as cut", "BaAs (out of Ba5As), with 3 Ba (out of Ba5As) at 0.69 Å, BaAs at 1.08 Å, BaAs5 at 1.41 Å, Ti at 1.80 Å, Ba5As (out of Ba5As2) at 2.32 Å and Ba2As5 at 2.66 Å beneath it as cut"]}, "method": {"name": "r²SCAN+rVV10 on a slab", "program": "dft", "known_error": "In our r²SCAN tests on ten faces, ionisation energies were 0.8 eV too low on average and up to 1.7 (MgO and ZnO), and seven faces' affinities 0.4 eV off on average and up to 1.2; the surface energy is untested."}, "notes": ["The band edges are the crystal's own, and leave out the face's states in the gap, which either side may hold.", "The cut isn't flat, but goes round some atoms.", "The cut breaks 13.8 Ba–As (3.31 to 3.54 Å) bonds per nm², for the two new faces together.", "The slab's two sides differ, so its energy and stress are their means, and any pair of numbers is in the order of the terminations.", "The slab is bare and stoichiometric. A learned potential (PET-OMat) chose its cut and starting positions, from which r²SCAN+rVV10 relaxed it, with its middle held. A reconstruction may have been missed.", "The remaining notes are on the crystal's structure and ground state.", "The gap in r²SCAN+rVV10 is typically 20 to 30% too narrow, by our tests."], "caution": "Some of these results are doubtful; see the notes after them.", "structure": {"cell": {"a": 13.456}, "sites": [["Ba", "8e", 0.1485, 0.1485, 0.1485], ["Ba", "24i", 0.0924, 0.3515, 0.8635], ["Ti", "2a", 0, 0, 0], ["Ti", "6c", 0.25, 0.5, 0], ["As", "8e", 0.394, 0.394, 0.394], ["As", "24i", 0.105, 0.3513, 0.612]], "relaxed_in": "r²SCAN+rVV10", "starting_structure": "a measured one from the Crystallography Open Database", "slab": {"atoms": 216, "thickness_A": 18.1, "surface_cell": {"a": 13.46, "b": 30.09, "gamma": 90.0}}}, "values": {"mean_surface_energy_J_per_m2": 0.78, "ionisation_energy_eV": [3.46, 3.27], "electron_affinity_eV": [2.18, 1.99], "filled_surface_states_above_valence_top_eV": 0.47, "empty_surface_states_below_conduction_bottom_eV": 0.47, "mean_tensile_surface_stress_averaged_over_directions_N_per_m": 0.3, "outer_atoms_move_out_from_slab_middle_A": [{"As": -0.17}, {"Ba": 0.0, "As": -0.17}]}, "ground_state": {"method": "r²SCAN+rVV10", "program": "dft", "energy_above_hull_meV_per_atom": 0, "magnetic_order": "none"}, "notes_on_the_results": {"notes": ["The slab has a gap of at most 0.4 eV, because its faces have states of their own or charge passes between them. Moments or a larger reconstruction could widen the gap and lower the energy.", "A calculation of the band edges in HSE06 failed.", "Another cut of this face gives 0.8 J/m², as the mean of its two sides."]}, "run_times": {"this_property": ["The learned potential PET-OMat, first guess at the structure, which DFT may not use (72 atoms): 10 s on 4 vCPUs (AMD EPYC).", "The learned potential PET-OMat, screening and relaxations of candidate slabs, 6 runs: from 8 s (at most 128 atoms) to 5.0 min (at most 200 atoms, 4 faces) on 16 vCPUs (AMD EPYC), summing to 13 min.", "r²SCAN+rVV10 single point, 19 runs: from 27 s (72 atoms, 3×3×3 k-mesh) to 12 min (144 atoms, 25 k-points, cell with vacuum) on 16 vCPUs, summing to 57 min.", "r²SCAN+rVV10 single point, 10 runs (cell with vacuum): from 3.9 min (216 atoms, 3 k-points) to 30 min (216 atoms, 10 k-points) on 32 vCPUs, summing to 2.4 h.", "r²SCAN+rVV10 relaxation in a fixed cell, 5 runs (cell with vacuum): from 61 s (72 atoms, 4 k-points, 5 steps) to 11 min (144 atoms, 2 k-points, 5 steps) on 16 vCPUs, summing to 33 min.", "r²SCAN+rVV10 relaxation in a fixed cell, 4 runs (cell with vacuum): from 7.7 min (216 atoms, 2 k-points, 6 steps) to 36 min (216 atoms, 6 k-points, 6 steps) on 32 vCPUs (Intel Xeon), summing to 65 min.", "r²SCAN+rVV10 single point with band energies, 2 runs: 22 s (72 atoms, 4 k-points, bands at 1 k-point) and 10 min (144 atoms, 9 k-points, bands at 14 k-points, cell with vacuum) on 16 vCPUs (AMD EPYC).", "r²SCAN+rVV10 single point with band energies, 3 runs (216 atoms, cell with vacuum): from 25 min (3 k-points, bands at 10 k-points) to 54 min (10 k-points, bands at 10 k-points) on 32 vCPUs (Intel Xeon), summing to 1.8 h.", "HSE06 single point (72 atoms, 4 k-points): 41 s on 32 vCPUs (AMD EPYC).", "HSE06 single point (72 atoms, 4 k-points, cell with vacuum): 5.9 min on 16 vCPUs (AMD EPYC).", "HSE06 single point, out of memory (144 atoms, 2 k-points, cell with vacuum): 11 s on 16 vCPUs (AMD EPYC).", "Together these used 199 vCPU-hours.", "These runs were for 6 cuts of its faces together."]}}